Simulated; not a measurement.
{"formula": "CsLi2LaI6", "space_group": "R-3", "property": "refractive index and optical absorption", "method": {"name": "r²SCAN with spin–orbit coupling, by independent particles, with the shift that would give HSE06's gap without the coupling, and without excitons, local fields or phonons", "program": "dft", "known_error": "In our tests it missed 15 measured gaps of compounds of Tl, Pb or Bi by 0.4 eV on average, mostly too low, and eight refractive indices were 4% too high."}, "notes": ["Each transition is smeared by 0.1 eV, which limits how well an onset is placed.", "r²SCAN misplaces the f levels of La, so the transitions from or to them are unreliable.", "The onsets rest on HSE06's gap, which is too narrow in such halides, and leave out excitons, which lower a real edge and so take back part of that error. In our tests on five, that gap lay from 1.5 eV under the measured edge of absorption to 0.3 above it.", "The remaining notes are on the crystal's structure and ground state.", "The gap of a halide in r²SCAN+rVV10 is typically 25 to 35% too narrow, by our tests.", "With spin–orbit coupling a gap in r²SCAN+rVV10 is usually too narrow, so it needn't be nearer the real one than the gap without."], "structure": {"cell": {"a": 7.612, "c": 27.587}, "sites": [["Cs", "3a", 0, 0, 0], ["Li", "6c", 0, 0, 0.1673], ["La", "3b", 0, 0, 0.5], ["I", "18f", 0.0052, 0.3492, 0.4369]], "relaxed_in": "r²SCAN+rVV10", "starting_structure": "a calculated one from the Alexandria database"}, "values": {"refractive_index_at_long_wavelengths": 1.81, "electronic_permittivity": 3.26, "refractive_index_at_589_nm": 1.85, "refractive_index_at_589_nm_by_polarisation": {"across c": 1.86, "along c": 1.83}, "birefringence_at_long_wavelengths": 0.024, "birefringence_at_589_nm": 0.03, "abbe_number": 23, "onset_of_direct_absorption_at_1_per_μm_eV": 4.43, "onset_above_band_gap_eV": 0.49, "onset_of_direct_absorption_at_10_per_μm_eV": 4.78, "direct_absorption_at_589_nm_per_μm": 0, "efficiency_of_an_ideal_solar_cell_0.5_μm_thick_by_direct_absorption_percent": 0.0}, "ground_state": {"method": "r²SCAN+rVV10", "program": "dft", "energy_above_hull_meV_per_atom": 50, "magnetic_order": "none"}, "notes_on_the_results": {"notes": ["Every transition is moved up by 0.96 eV, which without the coupling would make the least direct gap 4.57 eV, as in HSE06. The coupling narrows r²SCAN's least direct gap by 0.40 eV, to 3.22 eV, which the shift makes 4.18 eV. It narrows r²SCAN's band gap by 0.39 eV, and the same change turns the 4.34 eV in HSE06 into 3.95 eV.", "The polarisations' onsets lie close together: their spread, from where one reaches 1 per μm to where all do, is 0.06 eV.", "Up to 11 eV, the mean ε₂, smoothed by 0.1 eV, has peaks of 2.8 at 5.4 eV and 5.0 at 7.7 eV.", "Without the coupling, by the same functional and shift, absorption would reach 1 per μm at 4.64 eV, which is 0.30 eV above its band gap of 4.34 eV; the index at 589 nm would be 1.85; the Abbe number would be 23.9; a film's efficiency would be 0.0%."]}, "run_times": {"this_property": ["r²SCAN single point, 2 runs (10 atoms): 11 s (25 k-points) and 16 s (100 k-points) on 4 vCPUs (Intel Xeon).", "r²SCAN single point with band energies (10 atoms, 25 k-points, bands at 51 k-points): 11 s on 16 vCPUs (Intel Xeon).", "r²SCAN single point with band energies (10 atoms, 25 k-points, bands at 28 k-points): 38 s on 4 vCPUs (Intel Xeon).", "HSE06 single point with band energies (10 atoms, 16 k-points, bands at 2 k-points): 36 s on 16 vCPUs (Intel Xeon).", "r²SCAN+SOC single point with band energies (10 atoms, 25 k-points, with a search for the band edges over many further k-points): 27 s on 16 vCPUs (Intel Xeon).", "r²SCAN+SOC single point with independent-particle optics (10 atoms, 32 k-points, 864-point k-mesh for the optics, 304 bands): 17 min on 16 vCPUs (Intel Xeon).", "r²SCAN single point with independent-particle optics (10 atoms, 32 k-points, 864-point k-mesh for the optics, 152 bands): 71 s on 16 vCPUs (Intel Xeon).", "r²SCAN single point with independent-particle optics (10 atoms, 49 k-points, 152 bands, k·p interpolation between the k-points): 1.8 min on 4 vCPUs (Intel Xeon).", "Together these used 5.3 vCPU-hours."]}}